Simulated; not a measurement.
{"formula": "Tl5AtF8", "space_group": "I-4", "property": "effective masses", "method": {"name": "r²SCAN without spin–orbit coupling or phonons, as the bare bands' conductivity masses, averaged over each edge's carriers at 300 K", "program": "The DFT code and BoltzTraP2 26.3.1", "known_error": "Without spin–orbit coupling, masses in compounds of Tl, Pb, Bi, Po or At can be far off, and in our tests on two lead chalcogenides were about four times the measured ones or more."}, "notes": ["A carrier's mass is the harmonic mean over directions.", "The distance to the next band is the least at one k-point, among the states within 0.1 eV of the edge.", "Spin–orbit coupling on its heavy atoms can change the masses markedly.", "Coordinates of k are in the reciprocal axes of the conventional cell.", "The remaining notes are on the crystal's structure and ground state.", "Nearly all the compounds of At from which the hull is built are copies of like elements' compounds, so a missing competing phase is likelier than usual.", "Spin–orbit coupling, left out unless a result names it, is strong in At. In our r²SCAN tests it raised four astatides' formation energies by 0.2 eV per At atom, lowered KAtF₄'s by as much, and narrowed the astatides' gaps by up to 0.9 eV.", "Without spin–orbit coupling, the gap in r²SCAN of a halide of Tl or Pb is typically about 10% too narrow.", "With spin–orbit coupling a gap in r²SCAN is usually too narrow, so it needn't be nearer the real one than the gap without."], "values": {"electron_mass_mₑ": 1.5, "electron_masses_by_direction_mₑ": {"in the ab plane": 1.5, "along c": 1.6}, "electron_density_of_states_mass_mₑ": 2.6, "effective_density_of_conduction_states_at_300_K_per_cm3": 1e+20, "conduction_bottom_at": "zone-boundary point k = (0.5, 0.5, 0)", "distance_to_the_next_conduction_band_eV": 0.38, "hole_mass_mₑ": 2.5, "hole_masses_by_direction_mₑ": {"in the ab plane": 2.5, "along c": 2.6}, "hole_density_of_states_mass_mₑ": 2.3, "effective_density_of_valence_states_at_300_K_per_cm3": 8.7e+19, "valence_top_at": "Γ", "distance_to_the_next_valence_band_eV": 0.46}, "structure": {"cell": {"a": 7.87, "c": 9.7}, "sites": [["Tl", "2a", 0, 0, 0], ["Tl", "8g", 0.0595, 0.2546, 0.619], ["At", "2c", 0, 0.5, 0.25], ["F", "8g", 0.0466, 0.3098, 0.8693], ["F", "8g", 0.0727, 0.2413, 0.2467]], "relaxed_in": "r²SCAN", "starting_structure": "a guess, made by putting other elements into another crystal's structure, with its cell estimated from like compounds, by learned potentials and a fit to DFT's volumes"}, "ground_state": {"method": "r²SCAN", "program": "dft", "energy_above_hull_meV_per_atom": 26, "magnetic_order": "none"}, "run_times": {"this_property": ["r²SCAN single point with band energies (14 atoms, 3×3×3 k-mesh, bands at 32 k-points): 13 s on 4 vCPUs (AMD EPYC).", "r²SCAN single point with band energies, 4 runs (14 atoms, 3×3×3 k-mesh): from 17 s (bands at 218 k-points) to 72 s (bands at 320 k-points) on 16 vCPUs, summing to 2.2 min.", "BoltzTraP2, band interpolation and Boltzmann transport (14 atoms, 4 bands, 424 irreducible k-points): 6 s on 4 vCPUs (AMD EPYC).", "Together these used 36 vCPU-minutes."]}}